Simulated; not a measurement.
{"formula": "TiSnO3", "space_group": "P2_1/m", "property": "point defect", "of": {"defect": "F on O's site", "site": ["O", "2e", 0.8059, 0.25, 0.3269]}, "method": {"name": "HSE06 supercell at one k-point, with the atoms held where r²SCAN+rVV10 left them after a search in PBEsol, and corrected for its size", "program": "VASP 6.6.1, with our DFT code for the band gap and the permittivities, and pydefect 0.10.1 for the correction"}, "notes": ["VASP then ran HSE06 on three of the defect's structures and on the perfect cell, with the atoms held. Those are the states that were stable in r²SCAN or might become so, and the hybrid hasn't tested any other charge. The valence-band top is the perfect cell's highest level, moved by r²SCAN's step from its k-point to the true top, and the gap of 3.1 eV is HSE06's by our DFT code. These values leave out spin–orbit coupling, which hardly changes the ground state's gap.", "Only the nearest neighbours are listed, so longer bonds may be left out.", "In such a compound of Ti, HSE06's gap may be too wide as well as too narrow, and the levels' depths err with it.", "The remaining notes are on the crystal's structure and ground state.", "The gap in r²SCAN+rVV10 is typically 20 to 30% too narrow, by our tests."], "caution": "Some of these results are doubtful; see the notes after them.", "values": {"host_band_gap_eV": 3.09, "stable_charges": [1, 0], "transition_levels": [{"charges": "+1/0", "above_valence_band_eV": 2.22, "below_conduction_band_eV": 0.86}]}, "structure": {"cell": {"a": 6.151, "b": 3.658, "c": 6.702, "beta": 111.4}, "sites": [["Ti", "2e", 0.0178, 0.25, 0.1936], ["Sn", "2e", 0.4196, 0.25, 0.7225], ["O", "2e", 0.0532, 0.25, 0.902], ["O", "2e", 0.3091, 0.25, 0.3865], ["O", "2e", 0.8059, 0.25, 0.3269]], "relaxed_in": "r²SCAN+rVV10", "starting_structure": "a calculated one from the Alexandria database"}, "ground_state": {"method": "r²SCAN+rVV10", "program": "our DFT code", "energy_above_hull_meV_per_atom": 68, "magnetic_order": "none"}, "notes_on_the_results": {"notes": ["Charges from +1 to −1 were calculated, in a supercell of 60 atoms whose images lie 9.6 Å apart. There, at one mean-value k-point, away from Γ, VASP relaxed eleven defect structures with PBEsol, and then, with r²SCAN+rVV10, the best at each charge that the defect held. A relaxation stops, often at its first step in the second functional, once it is predicted to gain under 4 meV more in the first or 8 meV in the second, and that gain is counted. One that runs out of steps may have up to 50 meV left. The size correction (after Kumagai and Oba) uses a static permittivity of 11 to 38 by axis. Of three sites it is on the one that is lowest at a charge of +1, by 0.50 and 0.65 eV in PBEsol. Its other charges were started only there, and on another site its levels may differ.", "As the Fermi level rises through the gap, the defect's charge goes from +1 to 0. (+1/0) lies 2.22 eV above the valence-band top and 0.86 eV below the conduction-band bottom. No negative state was found to be stable in the gap (though the crossing (0/−1) lies only 0.08 eV inside the conduction band).", "Counting from the valence-band top, the study from r²SCAN+rVV10's energies, in the same gap, has (+1/0) at 2.18 eV; (0/−1) at 2.66 eV.", "At a charge of +1, it has 1 Ti at 1.91 Å, where O had 1 Ti at 1.83 Å. At a charge of 0, with one unpaired electron and 82% of the atoms' spin on one Ti, it has 1 Ti at 1.96 Å, where O had 1 Ti at 1.83 Å.", "At a charge of 0, HSE06 leaves a force of 1.2 eV/Å, net of any in the perfect cell, on an atom, so that state might gain up to some tenths of an eV by relaxing.", "The remaining notes are on the crystal's structure and ground state.", "Another structure of this formula, one from the Materials Project in space group R-3, lies 41 meV per atom below the crystal."], "on_the_method": {"known_error": "Twenty donors' levels were 0.13 eV from measured ones on average, but the eight deeper than 0.1 eV were 0.3 off and the worst 1.2."}}, "run_times": {"this_property": ["Our DFT code, r²SCAN single point, 2 runs (10 atoms): 5 s (80 k-points) and 7 s (270 k-points) on 4 vCPUs (AMD EPYC).", "Our DFT code, r²SCAN single point with band energies, 2 runs (10 atoms, 80 k-points): 5 s (bands at 19 k-points) and 9 s (bands at 138 k-points) on 4 vCPUs (AMD EPYC).", "Our DFT code, HSE06 single point with band energies (10 atoms, 80 k-points, bands at 5 k-points): 61 s on 16 vCPUs (AMD EPYC).", "Our DFT code, r²SCAN single point with band energies (10 atoms, 128 k-points, bands at 4 k-points): 8 s on 4 vCPUs (AMD EPYC).", "Our DFT code, r²SCAN DFPT Γ-point phonons, permittivity and Born charges with their ground state (10 atoms, 96 k-points, further k-points of its own for the field's response): 33 s on 16 vCPUs (Intel Xeon).", "pydefect, finite-size charge corrections, 13 runs: 2 to 3 s each on 4 vCPUs, summing to 29 s.", "Its runs, timed or not, include those on the perfect crystal, and the semilocal search for the defect's structures."]}}